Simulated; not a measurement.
{"formula": "C9H6O", "space_group": "P2_12_12_1", "property": "spin–orbit splittings at the band edges", "method": {"name": "r²SCAN with spin–orbit coupling", "program": "dft", "known_error": "In our tests on 11 semiconductors with no atom heavier than tellurium, r²SCAN's split-off energies were typically 5% under the measured ones (in Carrier and Wei, arXiv:cond-mat/0403409), while its gaps are usually too narrow, and its spin splittings have had only one test against measurement (Sakano et al., arXiv:1205.3005)."}, "notes": ["The bands, and so the gap, were made self-consistent with spin–orbit coupling, with no atom moved.", "Coordinates of k are in the reciprocal axes of the conventional cell.", "The remaining notes are on the crystal's structure and ground state.", "In a crystal of molecules, the gap in r²SCAN+rVV10 was typically 35 to 45% narrower than by G₀W₀ in our tests."], "values": {"r²SCAN_gap_without_the_coupling_eV": 2.55, "r²SCAN_gap_with_the_coupling_eV": 2.55, "valence_top_at": "zone-boundary point k = (0, 0.5, 0.5)", "conduction_bottom_at": "Γ", "valence_spin_splitting_meV": 0, "conduction_spin_splitting_meV": 0, "conduction_spin_splitting_coefficient_α_eV_Å": "under 0.05"}, "structure": {"cell": {"a": 6.815, "b": 8.775, "c": 10.674}, "sites": [["C", "4a", 0.1017, 0.2212, 0.2988], ["C", "4a", 0.109, 0.0963, 0.5047], ["C", "4a", 0.1124, 0.2313, 0.4352], ["C", "4a", 0.1175, 0.1008, 0.6339], ["C", "4a", 0.1245, 0.3718, 0.4965], ["C", "4a", 0.128, 0.2417, 0.696], ["C", "4a", 0.1324, 0.3774, 0.6257], ["C", "4a", 0.133, 0.2478, 0.8288], ["C", "4a", 0.135, 0.2548, 0.9418], ["H", "4a", 0.0798, 0.1041, 0.2619], ["H", "4a", 0.0992, -0.0121, 0.4562], ["H", "4a", 0.1136, -0.0036, 0.6876], ["H", "4a", 0.1287, 0.4758, 0.4417], ["H", "4a", 0.135, 0.2667, 0.0421], ["H", "4a", 0.146, 0.4857, 0.6735], ["O", "4a", 0.1142, 0.3295, 0.2275]], "relaxed_in": "r²SCAN+rVV10", "starting_structure": "a measured one from the Crystallography Open Database"}, "ground_state": {"method": "r²SCAN+rVV10", "program": "dft", "energy_above_hull_meV_per_atom": 339, "magnetic_order": "none"}, "notes_on_the_results": {"notes": ["Without the coupling, neither edge is a threefold level that lies clear of the other bands, so no split-off energy is given.", "Spins at the valence edge: the band's two branches lie within 1 meV of each other. At the zone-boundary point k = (0, 0.5, 0.5) the level is fourfold, or nearly, so no one linear coefficient describes it.", "Spins at the conduction edge: the band's two branches lie within 1 meV of each other. Near Γ they have no splitting that is linear in k, or one with a coefficient under 0.05 eV Å.", "The remaining notes are on the crystal's structure and ground state.", "Its volume ends 6% smaller than in the measured structure from which it began. The calculation leaves out thermal and zero-point expansion."]}, "run_times": {"this_property": ["r²SCAN single point (64 atoms, 16 k-points): 28 s on 4 vCPUs (Intel Xeon).", "r²SCAN single point (64 atoms, 72 k-points): 34 s on 16 vCPUs (Intel Xeon).", "r²SCAN single point with band energies, 3 runs (64 atoms, 16 k-points): from 8 s (bands at 6 k-points) to 23 s (bands at 39 k-points) on 16 vCPUs, summing to 52 s.", "r²SCAN+SOC single point with band energies (64 atoms, 16 k-points, with a search for the band edges over many further k-points): 2.0 min on 16 vCPUs (AMD EPYC).", "Together these used 57 vCPU-minutes."]}}